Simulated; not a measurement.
{"formula": "TlMn2InBr8", "space_group": "C2/m", "property": "effective masses", "method": {"name": "r²SCAN+U+rVV10 without spin–orbit coupling or phonons, as the bare bands' conductivity masses, averaged over each edge's carriers at 300 K", "program": "The DFT code and BoltzTraP2 26.3.1"}, "notes": ["A carrier's mass is the harmonic mean over directions.", "The distance to the next band is the least at one k-point, among the states within 0.1 eV of the edge.", "The masses are averaged over magnetic domains.", "Spin–orbit coupling on its heavy atoms can change the masses markedly.", "The moments are held in their order, which a real crystal may have lost at 300 K. Another order, even of nearly the same energy, can halve or double a heavy mass.", "Values are capped at 50 mₑ. A heavier mass is only rough, and the interpolation's noise can make it far too light.", "These masses can depend strongly on the U, and with the same U two codes differed by a quarter in one of our tests. Real carriers in such a crystal may hop as small polarons, which are left out.", "The remaining notes are on the crystal's structure and ground state.", "In our tests on five chlorides and bromides, the gap in r²SCAN with a U was up to 1.5 eV too narrow.", "r²SCAN+U+rVV10 can choose the wrong magnetic order, or give one to a crystal that really has none."], "caution": "Some of these results are doubtful; see the notes after them.", "structure": {"cell": {"a": 10.701, "b": 7.624, "c": 9.412, "beta": 97.26}, "sites": [["Tl", "2a", 0, 0, 0], ["Mn", "4i", 0.3779, 0, 0.7249], ["In", "2c", 0, 0, 0.5], ["Br", "4i", 0.2452, 0, 0.4817], ["Br", "4i", 0.3094, 0, 0.961], ["Br", "8j", 0.0341, 0.244, 0.7105]], "relaxed_in": "r²SCAN+U+rVV10 (U = 1.7 eV on Mn)", "starting_structure": "a calculated one from the Alexandria database"}, "values": {"electron_mass_mₑ": 2.3, "electron_masses_by_direction_mₑ": {"along b": 1.1, "along a": 2.6, "normal to the ab plane": "over 50"}, "electron_density_of_states_mass_mₑ": 3.6, "effective_density_of_conduction_states_at_300_K_per_cm3": 1.7e+20, "distance_to_the_next_conduction_band_of_its_spin_eV": 0.23, "hole_mass_mₑ": 4.0, "hole_masses_by_direction_mₑ": {"at 3° from a": 1.7, "at 3° from the normal to the ab plane": 7.9, "along b": 28}, "hole_density_of_states_mass_mₑ": 7.5, "effective_density_of_valence_states_at_300_K_per_cm3": 5.1e+20, "distance_to_the_next_valence_band_of_its_spin_eV": 0.04}, "ground_state": {"method": "r²SCAN+U+rVV10", "program": "dft", "energy_above_hull_meV_per_atom": 95, "magnetic_order": "antiferromagnetic"}, "notes_on_the_results": {"notes": ["Electrons: 1.11 mₑ along b, 2.58 along a and 58 normal to the ab plane, with a harmonic mean of 2.30. Their density-of-states mass, with all bands and valleys, is 3.58 mₑ. At the edge's own wavevector, the next band of its spin lies 0.47 eV higher. Among the states within 0.1 eV of the edge, that vertical distance falls to about 0.23 eV.", "The magnetic cell is twice as large as the crystal's primitive cell. That folds the bands, so the next band can be the same one, brought from another wavevector."], "on_the_method": {"known_error": "We have no test on magnets or on bands as narrow as its holes', whose masses depend strongly on the functional and the U, and whose real carriers often hop as small polarons."}}, "run_times": {"this_property": ["r²SCAN+U+rVV10 single point with band energies, 6 runs (24 atoms, 64 k-points, spin-polarised): from 33 s (bands at 2 k-points) to 4.1 min (bands at 320 k-points) on 16 vCPUs, summing to 12 min.", "BoltzTraP2, band interpolation and Boltzmann transport (24 atoms, 16 bands, 552 irreducible k-points): 8 s on 4 vCPUs (Intel Xeon).", "Together these used 3.1 vCPU-hours."]}}